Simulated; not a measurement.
{"formula": "Na(N2H4)2(BH4)", "space_group": "Cc", "property": "effective masses", "method": {"name": "r²SCAN without spin–orbit coupling or phonons, as the bare bands' conductivity masses, averaged over each edge's carriers at 300 K", "program": "The DFT code and BoltzTraP2 26.3.1", "known_error": "We have no test on bands as narrow as its holes', whose masses depend strongly on the functional, and whose real carriers often hop as small polarons, while in our tests the electrons' masses of 12 semiconductors were 8% off HSE06's."}, "notes": ["A carrier's mass is the harmonic mean over directions.", "The distance to the next band is the least at one k-point, among the states within 0.1 eV of the edge.", "Coordinates of k are in the reciprocal axes of the conventional cell.", "The remaining notes are on the crystal's structure and ground state.", "The gap in r²SCAN is typically 20 to 30% too narrow, by our tests."], "values": {"electron_mass_mₑ": 1.3, "electron_masses_by_direction_mₑ": {"at 21° from [101]": 1.1, "at 4° from [10−1]": 1.3, "along b": 1.4}, "electron_density_of_states_mass_mₑ": 2.3, "effective_density_of_conduction_states_at_300_K_per_cm3": 8.5e+19, "conduction_bottom_at": "Γ", "distance_to_the_next_conduction_band_eV": 0.22, "hole_mass_mₑ": 11, "hole_masses_by_direction_mₑ": {"at 2° from the normal to the bc plane": 9.5, "at 2° from c": 10, "along b": 14}, "hole_density_of_states_mass_mₑ": 13, "effective_density_of_valence_states_at_300_K_per_cm3": 1.2e+21, "valence_top_at": "zone-boundary point k = (0.5, 0.5, −0.5)", "distance_to_the_next_valence_band_eV": 0.0}, "structure": {"cell": {"a": 6.333, "b": 11.392, "c": 8.457, "beta": 101.6}, "sites": [["Na", "4a", 0, 0.077, 0.0011], ["B", "4a", 0.2232, 0.2515, 0.2496], ["N", "4a", 0.1973, 0.0924, 0.6558], ["N", "4a", 0.2127, 0.434, 0.668], ["N", "4a", 0.2918, 0.4086, 0.837], ["N", "4a", 0.2856, 0.0778, 0.8261], ["H", "4a", 0.0664, 0.2671, 0.14], ["H", "4a", 0.0751, 0.3874, 0.628], ["H", "4a", 0.0739, 0.1505, 0.6486], ["H", "4a", 0.1716, 0.373, 0.8855], ["H", "4a", 0.1712, 0.4797, 0.1619], ["H", "4a", 0.1683, 0.2473, 0.3803], ["H", "4a", 0.3085, 0.1323, 0.6023], ["H", "4a", 0.3119, 0.1597, 0.2255], ["H", "4a", 0.3362, 0.007, 0.3398], ["H", "4a", 0.3474, 0.3331, 0.2513], ["H", "4a", 0.405, 0.3448, 0.8411], ["H", "4a", 0.4192, 0.1293, 0.8564]], "relaxed_in": "r²SCAN", "starting_structure": "a calculated one from the Materials Cloud three-dimensional crystals database, as copied in the data set Massive Atomic Diversity"}, "ground_state": {"method": "r²SCAN", "program": "dft", "energy_above_hull_meV_per_atom": 227, "magnetic_order": "none"}, "run_times": {"this_property": ["r²SCAN single point with band energies, 6 runs (36 atoms, 30 k-points): from 9 s (bands at 37 k-points) to 42 s (bands at 320 k-points) on 16 vCPUs (AMD EPYC), summing to 2.6 min.", "r²SCAN single point with band energies (36 atoms, 30 k-points, bands at 1 k-point): 14 s on 4 vCPUs (AMD EPYC).", "BoltzTraP2, band interpolation and Boltzmann transport (36 atoms, 6 bands, 602 irreducible k-points): 27 s on 4 vCPUs (AMD EPYC).", "Together these used 45 vCPU-minutes."]}}